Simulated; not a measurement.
{"formula": "Rb2TeI6", "space_group": "Fm-3m", "property": "the gap and the moments in HISS, a hybrid with two range separations", "method": {"name": "a middle-range hybrid, starting from the crystal as relaxed in r²SCAN+rVV10", "program": "dft", "run_in": "HISS", "in_general": "HISS has exact exchange only at middle range (Lucero et al., 2012). Spin–orbit coupling and zero-point motion are left out. Allowing for those, in our tests it usually beat HSE06 in main-group semiconductors above 1.5 eV (tetrahedral ones mostly within 0.3), copper and silver halides, and wide-gap ionic crystals, though there it stays too narrow. Narrower gaps were too wide, and transition-metal oxides' by up to 3 eV. The DFT code gives the levels and the moments, and our own scripts find the band edges among them.", "caveats": ["Spin–orbit coupling, which is left out, may narrow this gap. In our tests on 207 iodides, pooled over methods from PBE and r²SCAN to hybrids and G₀W₀, it took 0.2 eV off the gap in the median, and up to 0.5.", "The authors of HISS fitted its three parameters partly to the band gaps of a small set of solids, and this crystal may have been among them."]}, "notes": ["The DFT code calculated the crystal as relaxed in r²SCAN+rVV10, with no atom moved, in HISS, which has exact exchange only at middle range, on PBE: at most 36%, where two electrons are 0.8 Å apart, and none where they meet or are far apart."], "values": {"band_gap_by_HISS_in_eV": 1.81, "excess_of_the_least_direct_gap_over_the_band_gap_by_HISS_in_eV": 0.41}, "structure": {"cell": {"a": 11.579}, "sites": [["Rb", "8c", 0.25, 0.25, 0.25], ["Te", "4a", 0, 0, 0], ["I", "24e", 0.2535, 0, 0]], "relaxed_in": "r²SCAN+rVV10", "starting_structure": "a calculated one from the Materials Cloud three-dimensional crystals database, as copied in the data set Massive Atomic Diversity"}, "notes_on_the_results": {"notes": ["Band gap (HISS): 1.81 eV, indirect, from X to L. The least direct gap is 2.22 eV, at L. Spin–orbit coupling, which is left out, may narrow this gap. In our tests on 207 iodides, pooled over methods from PBE and r²SCAN to hybrids and G₀W₀, it took 0.2 eV off the gap in the median, and up to 0.5. r²SCAN+rVV10's own gap is 1.39 eV, from Γ to L, and its least direct gap is 1.77 eV."]}, "run_times": {"this_calculation": ["HISS single point (9 atoms, 4×4×4 k-mesh): 97 s on 16 vCPUs (Intel Xeon)."]}}